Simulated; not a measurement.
{"formula": "ScAuAl2", "space_group": "Cmcm", "property": "relaxed structure and formation energy", "method": {"name": "r²SCAN", "program": "our DFT code", "known_error": "On alloys and other crystals with few anions or none in our tests, it missed measured formation enthalpies by 0.05 eV per atom and volumes by 1.5% on average. Its competing phases and elements may have used one too. Put on one zero, their energies agreed within 0.13 meV per atom in nine of ten, but about one magnetic run in fifty ended in another state."}, "notes": ["A learned potential took the relaxation's first steps, and DFT finished it. No distortion of lower symmetry was looked for, except any that an order of spins or orbitals brings, so the crystal may be unstable against one.", "The values with spin–orbit coupling rest on a further run, with no atom moved. All the others leave it out. In our tests on six compounds, our DFT code and VASP differed by 0.01 eV per atom on average in the coupling's effect on the formation energy.", "The hull is built from a list of measured and predicted phases of these elements, in the same method. Most of those were relaxed by a learned potential and then loosely by DFT, which in a few left the potential's cell as it was.", "In our tests the cohesive energies of 22 transition metals missed by 0.4 eV per atom on average, and a compound carries its elements' errors in proportion.", "The states at the Fermi level are averaged over about 0.1 eV.", "The formation energy is relative to hcp Sc (ferromagnetic in r²SCAN, unlike the real metal; the moments lower it by about 40 meV per atom), fcc Au and fcc Al.", "Our list of phases has no other structure of this formula, so none was compared."], "structure": {"cell": {"a": 4.255, "b": 9.955, "c": 6.726}, "sites": [["Sc", "4c", 0, 0.0742, 0.25], ["Au", "4c", 0, 0.7904, 0.25], ["Al", "8f", 0, 0.3709, 0.0502]], "relaxed_in": "r²SCAN", "before_relaxation": {"source": "a calculated one from the Alexandria database", "space_group": "Cmcm", "cell": {"a": 4.289, "b": 10.032, "c": 6.73}, "sites": [["Sc", "4c", 0, 0.0749, 0.25], ["Au", "4c", 0, 0.7912, 0.25], ["Al", "8f", 0, 0.3723, 0.0499]]}}, "values": {"formation_energy_eV_per_atom": -0.669, "energy_above_hull_meV_per_atom": 5, "cohesive_energy_eV_per_atom": 4.33, "band_gap_eV": 0.0, "states_at_fermi_level_per_eV_per_atom": 0.32, "unenhanced_sommerfeld_coefficient_mJ_per_K2_per_mol_of_atoms": 0.74, "density_g_per_cm3": 6.9, "volume_Å3_per_atom": 17.81, "magnetic_order": "none", "formation_energy_with_spin_orbit_eV_per_atom": -0.697, "band_gap_with_spin_orbit_eV": 0.0, "states_at_fermi_level_with_spin_orbit_per_eV_per_atom": 0.32, "dimensions_of_bonding": 3, "is_polar": false, "nearest_neighbours_Å": {"Au–Al": 2.58, "Sc–Au": 2.83}, "neighbours": {"Sc": "3 Au (1 at 2.83 and 2 at 3.03 Å), 10 Al (4 at 2.98, 4 at 3.23 and 2 at 3.25 Å) and 2 Sc at 3.67 Å [2 more Au at 3.62 Å]", "Au": "6 Al (2 at 2.58 and 4 at 2.64 Å) and 3 Sc (1 at 2.83 and 2 at 3.03 Å)", "Al": "3 Au (1 at 2.58 and 2 at 2.64 Å), 2 Al at 2.66 and 2.69 Å and 5 Sc (2 at 2.98, 2 at 3.23 and 1 at 3.25 Å)"}, "lowest_mixture_of_other_formulas": [{"formula": "ScAuAl", "space_group": "P-62c", "share_of_atoms": 0.562, "formation_energy_eV_per_atom": -0.824, "structure_is_from": "the Materials Project"}, {"formula": "ScAl3", "space_group": "Pm-3m", "share_of_atoms": 0.25, "formation_energy_eV_per_atom": -0.481, "structure_is_from": "the Materials Project"}, {"formula": "AuAl2", "space_group": "Fm-3m", "share_of_atoms": 0.188, "formation_energy_eV_per_atom": -0.483, "structure_is_from": "the Materials Project"}], "energy_above_that_mixture_meV_per_atom": 5}, "notes_on_the_results": {"notes": ["The relaxed crystal is itself among the listed phases, one from Alexandria.", "No lower state came from starting with parallel or opposed spins."]}, "run_times": {"relaxation_and_ground_state": ["The learned potential PET-MAD, first guess at the structure, which DFT may not use (8 atoms): 13 s on 4 vCPUs (AMD EPYC).", "Our DFT code, r²SCAN single point, 12 runs: from 5 s (8 atoms, 240 k-points, light settings) to 29 s (16 atoms, 120 k-points, spin-polarised, light settings) on 4 vCPUs, summing to 3.7 min.", "Our DFT code, r²SCAN relaxation (8 atoms, 300 k-points, 6 steps): 15 s on 4 vCPUs (Intel Xeon 6975P-C).", "Our DFT code, r²SCAN single point with band energies (8 atoms, 288 k-points, bands at 261 k-points): 85 s on 4 vCPUs (AMD EPYC 7R43).", "Our DFT code, r²SCAN single point with density of states (8 atoms, 144 k-points, 1,152-point k-mesh for the density of states): 27 s on 4 vCPUs (Intel Xeon Platinum 8124M).", "Our DFT code, r²SCAN+SOC single point with density of states (8 atoms, 144 k-points, 1,152-point k-mesh for the density of states): 3 s on one H100 GPU.", "Together these used 24 vCPU-minutes and 3 s of an H100."]}}